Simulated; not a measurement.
{"reaction": "[Fe(NH₂OH)(H₂O)₅]³⁺ + e⁻ ⇌ [Fe(NH₂OH)(H₂O)₅]²⁺", "what": "Reduction of Fe(III) with 1 × hydroxylamine, at a net charge of +3, to Fe(II), with no proton", "ligand": {"name": "hydroxylamine", "as_a_neutral_molecule": "NH₂OH", "SMILES_without_its_movable_protons,_and_with_its_donors_numbered": "[NH2:1][O-:2]"}, "about": "An equilibrium in water at 25 °C and infinite dilution, of the sort that decides what wet etches, cleans and polishes dissolve and keep in solution. A complex here has one central atom, and is given in its lowest form found, with whatever number of bound waters that has. Ions and ligands are crossed to fill series, so many of these species would really precipitate, polymerise or react further, or form too slowly to be seen, and none of that is considered.", "series": ["Reduction of M(III) with 1 × hydroxylamine, at a net charge of +3, to M(II), with no proton", "Reduction of Fe(III) with 1 × L, at a net charge of +3, to Fe(II), with no proton", "Reduction of Fe(III) with n × hydroxylamine, at a net charge of +3, to Fe(II), with no proton", "Reduction of Fe(III) with 1 × hydroxylamine, at a net charge of q, to Fe(II), with no proton"], "method": {"solvent": "There are two models of the water, both inside a continuum. The fuller one gives each solute 12 explicit outer waters, beyond any that are bound to its centre. The other has no outer waters. The continuum has no hydrogen bonds, and hydrates small or highly charged ions too weakly, so without outer waters a reaction that neutralises charge is often too favourable by many powers of ten.", "structures": "The learned potential OrbMol-v2, with a cheap continuum and corrections from DFT, searched the number of bound waters, the donors, the protons' places, the shape and the conformation. The lowest forms were then relaxed in B3LYP-D4 by PySCF, in C-PCM water with SMD's radii, with def2-SVP on H to F, def2-TZVP on heavier atoms (less the main groups' f functions), and diffuse functions on N, chalcogens and halogens. They were ranked by their free energy in ωB97M-V, the main method, less 8 kJ/mol for each bound water, which is our estimate of its gain from outer waters. The lowest was given outer waters, as were any close second and any likely form with one or two more bound waters, which may last only among outer ones. The lowest of those was then taken, by that method and the potential's vibrations, or by DFT's own where those were in doubt. It's used in every method. The model with no outer waters uses the form from which that cluster was begun, which needn't be its own lowest. Except under its clusters, a species is described below as it is with no outer waters.", "outer_waters": "The learned potential searched about 250 arrangements of the outer waters on that form, and B3LYP-D4 relaxed the whole of the likeliest cluster in which the solute keeps its protons and ligands. Its vibrations are from one-sided differences of DFT's forces, less the potential's estimate of their anharmonic error. A solute X has the chemical potential of X(H₂O)₁₂, less that of (H₂O)₁₂ at a twelfth of the liquid's concentration. One minimum so stands for the liquid's many arrangements. Bound waters may come off as it relaxes, which leaves more than 12 outer ones, and those further ones are subtracted at water's own chemical potential. The solute's conformation isn't searched again among the waters, so it may keep an inner hydrogen bond that they would really open. A free ligand, or an ion with only water's ligands, usually has the mean of two or three independent searches. Any CCSD(T) value with outer waters is ωB97M-V's, plus what CCSD(T) changes in the reaction without them, in which each proton is for this counted as H₃O⁺ less H₂O. There is none if a species has another form among the waters.", "free_energies": "All methods share the terms for nuclear motion: a rigid rotor with B3LYP-D4's unscaled harmonic vibrations, from differences of its forces, with Grimme's free-rotor entropy for modes under about 100 cm⁻¹. Small imaginary wavenumbers, which waters' nearly free turns often give, count as real. The terms include the spin's multiplicity and the symmetry number, which for a complex and its clusters is that of its donors on the nearest ideal polyhedron, halved if it's chiral and its ligand isn't. A linear complex has the whole molecule's, if that is larger. Other forms, conformers and orbital degeneracy aren't counted. Solutes are at 1 mol/L, and water is the pure liquid.", "stand_ins": "So it searched again, with a closed-shell element standing in for the centre, for the forms of [Fe(NH₂OH)(H₂O)₅]³⁺. DFT relaxed both results with the real element, and the second was taken if it was clearly lower or a new form.", "energies": "Final energies are single points by PySCF, in the def2-TZVPD basis with density fitting, in SMD's continuum of water at 25 °C, with SMD18's radii for Br and I and at least 2 Å for each metal. Elements past Kr have def2's scalar-relativistic core potentials, and there is no other relativity, no spin–orbit coupling and no counterpoise correction. The second continuum is C-PCM, with 1.2 times the van der Waals radii (1.32 Å for H, and at least 2.4 Å for metals) and no surface tensions. The values in a vacuum are on the same structures. There most ions with two or more negative charges don't bind their last electrons, which only the basis holds in. Open shells are unrestricted. Several fillings of the centre's open shell were tried where its levels lie close.", "water": "With outer waters, a water molecule's chemical potential is the step from (H₂O)₁₂ to (H₂O)₁₃, by the means of about 16 searches of each. Without them, it's that of one molecule in the continuum, at 55.34 mol/L.", "protons": "With outer waters, the proton's chemical potential is calculated, as the step from (H₂O)₁₂ to H⁺(H₂O)₁₂. Without them it isn't calculated: its hydration free energy is −1112.5 kJ/mol, which Tissandier and colleagues derived from measurements (as given by Kelly, Cramer and Truhlar, J. Phys. Chem. B 111, 408).", "electrons": "The electron is at the standard hydrogen electrode, with H₂ gas at 1 bar calculated in the same method.", "properties": "Charges, spins and Wiberg's bond orders are of ωB97M-V's orbitals in SMD, in intrinsic atomic orbitals that are built on the free atoms' Hartree–Fock orbitals. The frontier levels are that calculation's too, where the lowest empty one is often a diffuse state, and the dipole is about the centre of mass.", "tests": "Of 464 species that were searched again with twice the starts, 13 came out over 14 kJ/mol lower with outer waters, which is 2.5 powers of ten in a constant, and 13 as much higher. The largest fall was 25 kJ/mol. Of 925 searches of outer waters on ions that had several, 1 ended over 25 kJ/mol above their middle one, or the lower of two. Such a stray is left out, but wouldn't be noticed in a complex with a ligand, which nearly always has only one. In 189 reactions with no outer waters, ωB97M-V/def2-QZVPPD was 2.9 kJ/mol from the main method on average (4.2% of their free energies' mean size). In 189 reactions with no outer waters, ωB97M-V by Psi4 was 0.9 kJ/mol from the main method on average (1.3% of their free energies' mean size).", "runs": "The runs below include those on rival forms, whose warnings needn't apply to the forms that are used."}, "results": [{"model": "with 12 outer waters", "equation": "[Fe(NH₂OH)(H₂O)₅]³⁺ + e⁻ ⇌ [Fe(NH₂OH)(H₂O)₅]²⁺", "known_error": "Against 76 potentials that were measured, or follow from measured constants, ωB97M-V's values with 12 outer waters were 0.20 V off on average (34% of their mean size), with a mean error of +0.12. The other methods' average misses were: PBE0-D3(BJ) 0.19, r²SCAN-D4 0.31, CCSD(T) 0.08 (on 12). Between like-charged cases that differ only in the ion or the ligand, the 104 changes were off by 35% of their measured mean size, and 96% of the 83 of 0.2 V or more had the right sign. Within one oxidation state, the 46 changes were off by 14% of their measured mean size, and 100% of the 35 of 0.2 V or more had the right sign. The check of ωB97M-V, whose marks were 0.3 V, 50% and 85%, was passed. For the 11 with this case's charges, the mean error was +0.10, with a standard deviation of 0.11. For the 5 with this ion, the mean error was +0.23, with a standard deviation of 0.18. Too few have this ligand to give an error for those.", "scatter": "Independent searches of one solute's outer waters scatter by about 6 kJ/mol, which here is a standard deviation of about 0.08 in the value.", "standard potential against the hydrogen electrode, in V": {"ωB97M-V": 1.02, "PBE0-D3(BJ)": 0.85, "r²SCAN-D4": 0.33}, "agreement": "The 3 methods agree in sign, and span 0.69, or 68% of ωB97M-V's value. They share the structures and the model of the water, whose errors aren't in that spread."}, {"model": "with no outer waters", "equation": "[Fe(NH₂OH)(H₂O)₅]³⁺ + e⁻ ⇌ [Fe(NH₂OH)(H₂O)₅]²⁺", "known_error": "Against 76 potentials that were measured, or follow from measured constants, ωB97M-V's values with no outer waters were 0.47 V off on average (83% of their mean size), with a mean error of +0.43. The other methods' average misses were: PBE0-D3(BJ) 0.36, r²SCAN-D4 0.27, LC-ωPBE-D3(BJ) 0.44, CCSD(T) 0.29 (on 12). Between like-charged cases that differ only in the ion or the ligand, the 104 changes were off by 29% of their measured mean size, and 99% of the 83 of 0.2 V or more had the right sign. Within one oxidation state, the 46 changes were off by 18% of their measured mean size, and 100% of the 35 of 0.2 V or more had the right sign. The check of ωB97M-V, whose marks were 0.3 V, 50% and 85%, was missed. For the 11 with this case's charges, the mean error was +0.71, with a standard deviation of 0.29. For the 5 with this ion, the mean error was +0.36, with a standard deviation of 0.45. Too few have this ligand to give an error for those.", "standard potential against the hydrogen electrode, in V": {"ωB97M-V": 1.58, "PBE0-D3(BJ)": 1.26, "r²SCAN-D4": 0.75, "LC-ωPBE-D3(BJ)": 1.54}, "agreement": "The 4 methods agree in sign, and span 0.83, or 53% of ωB97M-V's value. They share the structures and the model of the water, whose errors aren't in that spread.", "in_another_continuum": {"ωB97M-V in C-PCM": 2.0}}], "free_energy's_parts_kJ_per_mol, with H₂ as the reductant": {"ωB97M-V energy in a vacuum": 5.0, "ωB97M-V SMD solvation": 986.4, "the protons' cited hydration": -1112.5, "B3LYP-D4 nuclear motion, with spin and symmetry": -31.4, "total with no outer waters": -152.5, "ωB97M-V change to the model with outer waters": 53.8, "total with 12 outer waters": -98.7}, "second_search": {"about": "The species were searched again, with twice the starts and other random numbers, and their outer waters once more. The record's other values are the first search's.", "equation": "[Fe(NH₂OH)(H₂O)₅]³⁺ + e⁻ ⇌ [Fe(NH₂OH)(H₂O)₅]²⁺", "ωB97M-V's standard potential against the hydrogen electrode, in V": {"with 12 outer waters": 0.95, "with no outer waters": 1.6}, "ωB97M-V_free_energy_above_the_first_search's_form_with_no_outer_waters_kJ_per_mol": {"[Fe(NH₂OH)(H₂O)₅]³⁺": 0.4, "[Fe(NH₂OH)(H₂O)₅]²⁺": -1.8}}, "species": [{"species": "[Fe(NH₂OH)(H₂O)₅]³⁺", "spin": "sextet", "spins_tried": ["sextet"], "ωB97M-V_⟨S²⟩": 8.756, "coordination_number": 6, "shape": "octahedral", "opposite_each_other": ["H₂O and H₂O", "H₂O and H₂O", "H₂O and O on N of NH₂OH"], "bonds_to_the_centre": [{"donor": "O on N of NH₂OH", "B3LYP-D4_lengths_Å": [1.902], "ωB97M-V_bond_orders": [0.54]}, {"donor": "H₂O", "B3LYP-D4_lengths_Å": [2.05, 2.055, 2.057, 2.088, 2.097], "ωB97M-V_bond_orders": [0.24, 0.25, 0.24, 0.21, 0.22]}], "ωB97M-V_charges_e": {"Fe": 1.95, "NH₂OH": 0.32, "H₂O, on average": 0.15}, "ωB97M-V_spin_on_the_centre": 4.35, "the_ligands'_movable_protons_are_on": {"amine N": 1}, "most_positive_proton": {"on": "O", "ωB97M-V_charge_e": 0.455, "B3LYP-D4_bond_length_Å": 0.974}, "ωB97M-V_levels_eV": {"highest filled": -11.829, "lowest empty": -2.167}, "ωB97M-V_dipole_D": 2.73, "ωB97M-V_SMD_solvation_energy_kJ_per_mol": -1862.5, "B3LYP-D4_zero_point_energy_kJ_per_mol": 441.1, "symmetry_number": 4, "searched": {"relaxations by the learned potential": 704, "constitutions ranked by DFT": 56, "forms that DFT began to relax": 12}, "other_forms": [{"form": "[Fe(NH₂OH)(H₂O)₆]³⁺", "spin": "sextet", "shape": "capped octahedral", "donors": {"O on N of NH₂OH": 1, "H₂O": 6}, "the_ligands'_movable_protons_are_on": {"amine N": 1}, "free_energy_above_it_with_no_outer_waters_kJ_per_mol": {"ωB97M-V": 42.2, "PBE0-D3(BJ)": 47.9, "r²SCAN-D4": 35.8, "LC-ωPBE-D3(BJ)": 51.4}}], "B3LYP-D4_harmonic_wavenumbers_cm⁻¹": "51 87 94 106 106 133 142 150 151 162 171 184 187 202 213 271 282 301 303 328 350 360 384 406 422 426 448 464 619 622 637 642 651 1104 1198 1204 1520 1560 1565 1565 1566 1568 1569 1576 3292 3397 3439 3711 3714 3718 3720 3724 3787 3795 3799 3800 3800", "B3LYP-D4_atoms_Å": "Fe 0.000 0.000 0.000; N -0.274 2.541 1.426; O -0.056 1.888 0.229; H -1.067 3.196 1.328; H -0.489 1.862 2.183; O 0.009 -2.087 -0.072; O -1.999 -0.125 -0.469; O -0.488 -0.200 2.030; O 2.003 -0.103 0.449; O 0.444 0.063 -2.000; H 0.566 3.083 1.692; H 0.139 -2.571 0.762; H 0.591 -2.506 -0.730; H -2.426 0.650 -0.874; H -2.321 -0.913 -0.942; H -1.350 -0.602 2.239; H 0.169 -0.621 2.613; H 2.557 0.682 0.292; H 2.514 -0.882 0.168; H 1.315 0.403 -2.271; H -0.214 0.436 -2.613", "its_clusters_with_outer_waters": [{"hydrogen_bonds_given_to_the_outer_waters": 11, "hydrogen_bonds_taken_from_them": 1, "ωB97M-V_charge_on_them_e": 0.9, "B3LYP-D4_bonds_to_the_centre_Å": {"O on N of NH₂OH": [1.968], "H₂O": [2.029, 2.049, 2.051, 2.058, 2.062]}, "ωB97M-V_chemical_potential_less_that_with_no_outer_waters_kJ_per_mol": -85.7}], "the_first_cluster's_B3LYP-D4_atoms_Å": "Fe 0.000 0.000 0.000; N -0.668 2.514 1.348; O 0.006 1.950 0.267; H -1.643 2.736 1.053; H -0.710 1.829 2.123; O -0.132 -2.017 -0.348; O -1.984 0.081 -0.557; O -0.527 -0.215 1.968; O 1.958 -0.161 0.508; O 0.516 0.259 -1.975; H -0.160 3.384 1.652; H -0.311 -2.644 0.404; H 0.608 -2.412 -0.896; H -2.490 0.912 -0.368; H -2.590 -0.687 -0.393; H -1.320 -0.780 2.184; H 0.204 -0.462 2.619; H 2.623 0.520 0.213; H 2.429 -1.040 0.560; H 1.481 0.310 -2.277; H 0.009 0.910 -2.485; O 1.919 -3.065 -1.663; H 2.539 -2.940 -0.906; H 2.238 -2.465 -2.354; O 1.809 -3.417 2.812; H 0.904 -3.633 2.472; H 2.071 -4.151 3.387; O 0.870 4.811 1.819; H 1.476 4.779 2.576; H 1.426 4.609 1.034; O 3.711 1.630 -0.415; H 3.216 2.488 -0.445; H 4.554 1.802 0.031; O -3.693 -1.949 -0.021; H -4.624 -1.741 -0.201; H -3.523 -2.788 -0.479; O 3.211 -2.506 0.686; H 4.163 -2.466 0.861; H 2.796 -2.932 1.480; O 1.967 3.687 -0.492; H 1.828 4.124 -1.346; H 1.212 3.058 -0.381; O 3.000 0.414 -2.753; H 3.410 -0.457 -2.873; H 3.442 0.810 -1.965; O -2.548 -1.886 2.460; H -3.125 -1.915 1.660; H -3.132 -1.824 3.231; O 1.319 -0.879 3.711; H 1.582 -1.800 3.468; H 2.120 -0.346 3.585; O -3.168 2.453 0.021; H -3.288 3.035 -0.747; H -4.026 2.449 0.475; O -0.651 -3.675 1.707; H -1.020 -4.539 1.470; H -1.385 -3.167 2.130"}, {"species": "[Fe(NH₂OH)(H₂O)₅]²⁺", "spin": "quintet", "spins_tried": ["quintet"], "ωB97M-V_⟨S²⟩": 6.006, "coordination_number": 6, "shape": "octahedral", "opposite_each_other": ["H₂O and H₂O", "H₂O and H₂O", "H₂O and O on N of NH₂OH"], "bonds_to_the_centre": [{"donor": "O on N of NH₂OH", "B3LYP-D4_lengths_Å": [2.026], "ωB97M-V_bond_orders": [0.28]}, {"donor": "H₂O", "B3LYP-D4_lengths_Å": [2.167, 2.168, 2.187, 2.19, 2.208], "ωB97M-V_bond_orders": [0.15, 0.15, 0.15, 0.14, 0.14]}], "ωB97M-V_charges_e": {"Fe": 1.42, "NH₂OH": 0.13, "H₂O, on average": 0.09}, "ωB97M-V_spin_on_the_centre": 3.78, "the_ligands'_movable_protons_are_on": {"amine N": 1}, "most_positive_proton": {"on": "O", "ωB97M-V_charge_e": 0.436, "B3LYP-D4_bond_length_Å": 0.971}, "ωB97M-V_levels_eV": {"highest filled": -8.766, "lowest empty": 0.371}, "ωB97M-V_dipole_D": 5.25, "ωB97M-V_SMD_solvation_energy_kJ_per_mol": -876.1, "B3LYP-D4_zero_point_energy_kJ_per_mol": 432.9, "symmetry_number": 4, "searched": {"relaxations by the learned potential": 528, "constitutions ranked by DFT": 58, "forms that DFT began to relax": 10}, "other_forms": [{"form": "[Fe(NH₂OH)(H₂O)₅]²⁺", "spin": "quintet", "shape": "octahedral", "donors": {"O on NH of NH₂OH": 1, "H₂O": 5}, "the_ligands'_movable_protons_are_on": {"O on N, bound to the centre": 1}, "free_energy_above_it_with_no_outer_waters_kJ_per_mol": {"ωB97M-V": 18.8, "PBE0-D3(BJ)": 20.3, "r²SCAN-D4": 23.2, "LC-ωPBE-D3(BJ)": 21.1}}, {"form": "[Fe(NH₂OH)(H₂O)₄]²⁺", "spin": "quintet", "shape": "trigonal bipyramidal", "donors": {"O on N of NH₂OH": 1, "H₂O": 4}, "the_ligands'_movable_protons_are_on": {"amine N": 1}, "free_energy_above_it_with_no_outer_waters_kJ_per_mol": {"ωB97M-V": 13.0, "PBE0-D3(BJ)": 9.0, "r²SCAN-D4": 11.8, "LC-ωPBE-D3(BJ)": 7.2}}], "B3LYP-D4_harmonic_wavenumbers_cm⁻¹": "15i 59 78 84 91 94 96 120 125 128 135 138 147 164 181 221 235 262 287 290 292 318 334 339 357 366 377 387 475 503 517 521 545 1057 1189 1206 1521 1572 1576 1579 1582 1584 1585 1598 3278 3401 3447 3752 3752 3756 3757 3757 3828 3828 3831 3832 3832", "B3LYP-D4_atoms_Å": "Fe 0.000 0.000 0.000; N -0.142 2.629 1.360; O 0.006 2.022 0.122; H -0.922 3.305 1.349; H -0.339 1.920 2.094; O -0.017 -2.166 -0.042; O -2.112 -0.213 -0.526; O -0.506 -0.055 2.149; O 2.114 -0.263 0.506; O 0.494 0.099 -2.109; H 0.712 3.142 1.629; H 0.837 -2.593 -0.219; H -0.648 -2.577 -0.655; H -2.396 0.211 -1.352; H -2.759 0.067 0.141; H -1.388 -0.377 2.397; H 0.114 -0.491 2.756; H 2.752 0.190 -0.069; H 2.371 -0.023 1.411; H -0.138 0.538 -2.701; H 1.365 0.453 -2.351", "its_clusters_with_outer_waters": [{"hydrogen_bonds_given_to_the_outer_waters": 12, "hydrogen_bonds_taken_from_them": 3, "ωB97M-V_charge_on_them_e": 0.51, "B3LYP-D4_bonds_to_the_centre_Å": {"O on N of NH₂OH": [2.105], "H₂O": [2.136, 2.157, 2.181, 2.188, 2.205]}, "ωB97M-V_chemical_potential_less_that_with_no_outer_waters_kJ_per_mol": -39.0}], "the_first_cluster's_B3LYP-D4_atoms_Å": "Fe 0.000 0.000 0.000; N -0.379 2.232 1.996; O -0.104 2.002 0.644; H -1.257 2.782 2.089; H -0.518 1.315 2.458; O 0.215 -2.074 -0.464; O -2.104 -0.050 -0.657; O -0.757 -0.508 1.982; O 2.141 -0.083 0.447; O 0.515 0.599 -2.007; H 0.418 2.730 2.445; H 0.610 -2.578 0.296; H -0.649 -2.500 -0.677; H -2.229 0.593 -1.393; H -2.688 0.224 0.096; H -1.711 -0.505 2.174; H -0.243 -0.926 2.714; H 2.612 0.506 -0.181; H 2.416 0.201 1.351; H -0.194 1.133 -2.427; H 1.362 1.097 -2.057; O 1.143 -1.400 3.643; H 1.747 -0.624 3.543; H 1.099 -1.597 4.590; O 1.906 3.689 0.010; H 1.157 3.056 0.181; H 1.472 4.473 -0.389; O -1.867 1.820 -2.664; H -1.858 2.648 -2.119; H -2.365 2.016 -3.471; O -1.613 3.723 -0.777; H -1.034 4.499 -0.939; H -1.028 3.078 -0.296; O -3.406 0.604 1.620; H -4.342 0.371 1.710; H -3.372 1.589 1.659; O -2.376 -2.753 -1.062; H -2.454 -1.770 -1.029; H -2.546 -2.994 -1.986; O 2.958 1.730 -1.518; H 2.724 2.575 -1.055; H 3.761 1.900 -2.031; O 2.787 0.703 2.995; H 3.722 0.603 3.232; H 2.614 1.677 2.983; O -2.988 3.344 1.582; H -3.509 4.051 1.991; H -2.691 3.681 0.705; O 1.316 -3.341 1.668; H 2.242 -3.578 1.510; H 1.338 -2.691 2.409; O 2.158 3.350 2.724; H 2.252 3.670 1.795; H 2.418 4.083 3.302; O 0.333 5.741 -1.125; H 0.233 6.571 -0.633; H 0.534 6.012 -2.035"}], "run_times": ["a search by a learned potential (OrbMol-v2, with a cheap continuum), with single points by B3LYP-D4 in C-PCM water in PySCF, 3 runs (3 to 24 atoms): 18 to 510 s each on 8 vCPUs (AMD EPYC).", "relaxation of the likeliest forms by B3LYP-D4 in C-PCM water, in PySCF, 10 runs (21 to 24 atoms): 253 to 3,234 s each on 8 vCPUs (AMD EPYC).", "a search by a learned potential (OrbMol-v2, with a cheap continuum), with single points and forces by B3LYP-D4 in C-PCM water in PySCF, 4 runs (24 atoms): 410 to 822 s each on 8 vCPUs (AMD EPYC, Intel Xeon).", "a search by a learned potential (OrbMol-v2, with a cheap continuum and a closed-shell stand-in for the centre), with single points and forces by B3LYP-D4 in C-PCM water in PySCF (24 atoms): 419 s on 8 vCPUs (AMD EPYC).", "relaxation of the likeliest forms by B3LYP-D4 in C-PCM water, in PySCF (3 atoms): 17 s on 4 vCPUs (AMD EPYC).", "vibrations by B3LYP-D4 in C-PCM water, in PySCF, 2 runs (2 to 3 atoms): 5 to 7 s each on 4 vCPUs (AMD EPYC).", "def2-TZVPD single points in PySCF, in four functionals in SMD water, and in ωB97M-V also in C-PCM and a vacuum, 23 runs (2 to 24 atoms): 5 to 1,600 s each on 4 vCPUs (AMD EPYC, Intel Xeon).", "vibrations by B3LYP-D4 in C-PCM water, in PySCF, 12 runs (18 to 24 atoms): 347 to 937 s each on 16 vCPUs (AMD EPYC, Intel Xeon).", "a search of outer waters by a learned potential (OrbMol-v2, with a cheap continuum), 4 runs (57 atoms): 557 to 1,013 s each on 32 vCPUs (AMD EPYC, Intel Xeon).", "relaxation with outer waters by B3LYP-D4 in C-PCM water, in PySCF, 4 runs (57 atoms): 983 to 1,972 s each on 16 vCPUs (AMD EPYC, Intel Xeon).", "vibrations with outer waters by B3LYP-D4 in C-PCM water, in PySCF, 16 runs (57 atoms): 1,509 to 2,080 s each on 32 vCPUs (AMD EPYC, Intel Xeon).", "def2-TZVPD single points in PySCF, in three functionals in SMD water, 4 runs (57 atoms): 978 to 1,639 s each on 32 vCPUs (AMD EPYC).", "a search by a learned potential (OrbMol-v2, with a cheap continuum), with single points and forces by B3LYP-D4 in C-PCM water in PySCF, 4 runs (24 atoms): 386 to 808 s each on 16 vCPUs (AMD EPYC, Intel Xeon).", "a search by a learned potential (OrbMol-v2, with a cheap continuum and a closed-shell stand-in for the centre), with single points and forces by B3LYP-D4 in C-PCM water in PySCF (24 atoms): 380 s on 16 vCPUs (Intel Xeon).", "relaxation by B3LYP-D4 in C-PCM water, in PySCF (2 atoms): 17 s on 4 vCPUs (AMD EPYC)."]}